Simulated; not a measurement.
{"material": "amorphous La₀.₇Ta₀.₃O₁.₈ on GaN", "family": "amorphous insulators on GaN and silicon carbide", "design": {"channel": "GaN", "host": "La", "guest": "Ta", "share": 0.3, "nitrogen": 0}, "what": "one periodic stack of amorphous La₀.₇Ta₀.₃O₁.₈ and GaN(0001), with two interfaces", "formula": "Ga120La25Ta11H18N120O74", "method": "Quenched from the melt with the learned potential PET-MAD, and partly relaxed in r²SCAN with the channel's inner planes held. The barriers use this stack's line-up, HSE06 edges for the channel, and dielectric-dependent PBE0 edges for the vibrating glass. The channel is two mirrored halves, whose backs are capped with hydrogen and face each other across a gap.", "check_against_measurements": {"summary": "Barriers for holes were compared with 18 photoemission values from three groups, mostly of simple oxides on GaN. A change of insulator within one group's values was 0.63 eV off, against 1.03 eV for predicting no change, but among the metal oxides alone it was hardly better than predicting no change. Barriers for electrons failed the same check (1.6 eV off, no better than no change), and oxynitrides, the interface's own dipole and the other properties are unchecked.", "properties": {"barrier for holes": {"bar": "missed, with an error in a change of 0.63 eV, where 0.5 was allowed and predicting no change gives 1.03", "least_change_taken_as_resolved": "0.65 eV"}}, "failed": {"barrier for electrons": "an error in a change of 1.63 eV, against a bar of 0.50 and 1.60 for predicting no change"}}, "known_limit": "Against 12 measured cases on GaN and SiC, ten of this method's conduction edges were within about 0.8 eV, as often high as low. MgO's was about 3 eV too low, and that of an oxide of Al and Ti 1.5 eV too high. So a change in the barrier for electrons between insulators was no better than predicting none.", "caveats": ["By our own rule, a cell is partly crystallised if its cations' strongest Bragg peak is over half a perfect crystal's. Glassy ones have 0.15 to 0.4 of it, and some lie between.", "The hybrid's gaps of these glasses can miss those of real films by about 2 eV either way. Silica's is 9.9 eV against a measured 8.9 (Afanas'ev and Stesmans, 2000), and MgO's barriers on GaN are 2.3 eV for holes and 0.1 for electrons, against a measured 1.2 and 2.8 (Supardan and colleagues, 2019)."], "against_photoemission": "This very pair wasn't compared. In the check's La₂O₃ on GaN, the barrier for holes is 0.97 eV below one group's measured value. This design may miss by another amount.", "quench_ps": 13.8, "partly_crystallised": false, "strongest_bragg_peak_of_the_cations": 0.246, "barriers_ev": {"electrons": 2.327, "holes": 0.19}, "r2scan_gap_at_one_k_point_ev": 1.709, "largest_force_left_ev_angstrom": 0.646, "structure_from_learned_potential": {"lattice_angstrom": [[9.567, 5.524, 0.0], [-9.567, 5.524, 0.0], [0.0, 0.0, 46.828]], "sites_fractional": [["Ga", 0.0041, 0.5021, 0.5977], ["Ga", 0.1672, 0.8362, 0.5889], ["Ga", 0.9972, 0.9986, 0.5996], ["Ga", 0.1743, 0.3386, 0.6023], ["Ga", 0.3386, 0.6733, 0.5989], ["Ga", 0.3276, 0.1611, 0.6028], ["Ga", 0.5017, 0.4993, 0.5907], ["Ga", 0.6669, 0.8312, 0.6], ["Ga", 0.504, 0.0026, 0.6004], ["Ga", 0.673, 0.338, 0.5999], ["Ga", 0.8351, 0.6652, 0.598], ["Ga", 0.8434, 0.1762, 0.5993], ["N", 0.1702, 0.6695, 0.5844], ["N", 0.3371, 0.0033, 0.5853], ["N", 0.1666, 0.1671, 0.587], ["N", 0.3364, 0.5046, 0.5853], ["N", 0.5042, 0.8373, 0.5853], ["N", 0.4985, 0.3284, 0.5874], ["N", 0.6689, 0.6667, 0.5842], ["N", 0.8323, 0.0019, 0.5862], ["N", 0.6705, 0.1703, 0.5863], ["N", 0.8357, 0.5009, 0.5845], ["N", 0.999, 0.8345, 0.584], ["N", 0.011, 0.3384, 0.5852], ["Ga", 0.1669, 0.6646, 0.5422], ["Ga", 0.3369, 0.0033, 0.5429], ["Ga", 0.1667, 0.1671, 0.5449], ["Ga", 0.331, 0.4998, 0.543], ["Ga", 0.501, 0.8343, 0.5439], ["Ga", 0.4999, 0.3301, 0.5435], ["Ga", 0.6684, 0.6689, 0.5424], ["Ga", 0.833, 0.0007, 0.5442], ["Ga", 0.6677, 0.1669, 0.5443], ["Ga", 0.8334, 0.4997, 0.5433], ["Ga", 0.9977, 0.834, 0.5421], ["Ga", 0.0015, 0.3331, 0.5438], ["N", 0.0, 0.5, 0.53], ["N", 0.1667, 0.8333, 0.53], ["N", 0.0, 0.0, 0.53], ["N", 0.1667, 0.3333, 0.53], ["N", 0.3333, 0.6667, 0.53], ["N", 0.3333, 0.1667, 0.53], ["N", 0.5, 0.5, 0.53], ["N", 0.6667, 0.8333, 0.53], ["N", 0.5, 0.0, 0.53], ["N", 0.6667, 0.3333, 0.53], ["N", 0.8333, 0.6667, 0.53], ["N", 0.8333, 0.1667, 0.53], ["Ga", 0.0, 0.5, 0.4882], ["Ga", 0.1667, 0.8333, 0.4882], ["Ga", 0.0, 0.0, 0.4882], ["Ga", 0.1667, 0.3333, 0.4882], ["Ga", 0.3333, 0.6667, 0.4882], ["Ga", 0.3333, 0.1667, 0.4882], ["Ga", 0.5, 0.5, 0.4882], ["Ga", 0.6667, 0.8333, 0.4882], ["Ga", 0.5, 0.0, 0.4882], ["Ga", 0.6667, 0.3333, 0.4882], ["Ga", 0.8333, 0.6667, 0.4882], ["Ga", 0.8333, 0.1667, 0.4882], ["N", 0.1667, 0.6667, 0.4746], ["N", 0.3333, 1.0, 0.4746], ["N", 0.1667, 0.1667, 0.4746], ["N", 0.3333, 0.5, 0.4746], ["N", 0.5, 0.8333, 0.4746], ["N", 0.5, 0.3333, 0.4746], ["N", 0.6667, 0.6667, 0.4746], ["N", 0.8333, 1.0, 0.4746], ["N", 0.6667, 0.1667, 0.4746], ["N", 0.8333, 0.5, 0.4746], ["N", 0.0, 0.8333, 0.4746], ["N", 1.0, 0.3333, 0.4746], ["Ga", 0.1667, 0.6667, 0.4328], ["Ga", 0.3333, 1.0, 0.4328], ["Ga", 0.1667, 0.1667, 0.4328], ["Ga", 0.3333, 0.5, 0.4328], ["Ga", 0.5, 0.8333, 0.4328], ["Ga", 0.5, 0.3333, 0.4328], ["Ga", 0.6667, 0.6667, 0.4328], ["Ga", 0.8333, 1.0, 0.4328], ["Ga", 0.6667, 0.1667, 0.4328], ["Ga", 0.8333, 0.5, 0.4328], ["Ga", 0.0, 0.8333, 0.4328], ["Ga", 1.0, 0.3333, 0.4328], ["N", 0.0, 0.5, 0.4191], ["N", 0.1667, 0.8333, 0.4191], ["N", 0.0, 0.0, 0.4191], ["N", 0.1667, 0.3333, 0.4191], ["N", 0.3333, 0.6667, 0.4191], ["N", 0.3333, 0.1667, 0.4191], ["N", 0.5, 0.5, 0.4191], ["N", 0.6667, 0.8333, 0.4191], ["N", 0.5, 0.0, 0.4191], ["N", 0.6667, 0.3333, 0.4191], ["N", 0.8333, 0.6667, 0.4191], ["N", 0.8333, 0.1667, 0.4191], ["Ga", 0.0, 0.5, 0.3773], ["Ga", 0.1667, 0.8333, 0.3773], ["Ga", 0.0, 0.0, 0.3773], ["Ga", 0.1667, 0.3333, 0.3773], ["Ga", 0.3333, 0.6667, 0.3773], ["Ga", 0.3333, 0.1667, 0.3773], ["Ga", 0.5, 0.5, 0.3773], ["Ga", 0.6667, 0.8333, 0.3773], ["Ga", 0.5, 0.0, 0.3773], ["Ga", 0.6667, 0.3333, 0.3773], ["Ga", 0.8333, 0.6667, 0.3773], ["Ga", 0.8333, 0.1667, 0.3773], ["N", 0.1667, 0.6667, 0.3636], ["N", 0.3333, 1.0, 0.3636], ["N", 0.1667, 0.1667, 0.3636], ["N", 0.3333, 0.5, 0.3636], ["N", 0.5, 0.8333, 0.3636], ["N", 0.5, 0.3333, 0.3636], ["N", 0.6667, 0.6667, 0.3636], ["N", 0.8333, 1.0, 0.3636], ["N", 0.6667, 0.1667, 0.3636], ["N", 0.8333, 0.5, 0.3636], ["N", 0.0, 0.8333, 0.3636], ["N", 1.0, 0.3333, 0.3636], ["H", 0.3333, 1.0, 0.3419], ["H", 0.1667, 0.1667, 0.3419], ["H", 0.3333, 0.5, 0.3419], ["H", 0.5, 0.8333, 0.3419], ["H", 0.6667, 0.6667, 0.3419], ["H", 0.6667, 0.1667, 0.3419], ["H", 0.8333, 0.5, 0.3419], ["H", 0.0, 0.8333, 0.3419], ["H", 1.0, 0.3333, 0.3419], ["Ga", 0.9967, 0.5008, 0.9973], ["Ga", 0.1635, 0.8349, 0.9964], ["Ga", 0.9971, 0.9935, 0.0017], ["Ga", 0.1637, 0.3337, 0.9985], ["Ga", 0.3313, 0.6623, 0.9981], ["Ga", 0.3348, 0.1665, 0.0089], ["Ga", 0.4927, 0.4946, 1.0], ["Ga", 0.6622, 0.8297, 0.0094], ["Ga", 0.5012, 0.0011, 0.9985], ["Ga", 0.6686, 0.3315, 0.0], ["Ga", 0.831, 0.6672, 0.9974], ["Ga", 0.8258, 0.1565, 0.9998], ["N", 0.1669, 0.6683, 0.0113], ["N", 0.3326, 0.997, 0.0131], ["N", 0.1654, 0.1665, 0.0134], ["N", 0.3287, 0.4968, 0.0141], ["N", 0.495, 0.8317, 0.0134], ["N", 0.5013, 0.334, 0.0148], ["N", 0.6617, 0.6608, 0.0134], ["N", 0.8317, 0.9955, 0.0156], ["N", 0.664, 0.1622, 0.0141], ["N", 0.8325, 0.5024, 0.013], ["N", 0.9977, 0.8284, 0.0139], ["N", 0.9944, 0.3298, 0.0119], ["Ga", 0.1661, 0.6666, 0.0539], ["Ga", 0.3327, 0.9966, 0.0559], ["Ga", 0.1649, 0.1675, 0.0563], ["Ga", 0.3325, 0.4997, 0.0553], ["Ga", 0.4966, 0.8329, 0.0562], ["Ga", 0.5027, 0.3355, 0.0567], ["Ga", 0.6671, 0.6636, 0.0562], ["Ga", 0.835, 0.0018, 0.0571], ["Ga", 0.6664, 0.1661, 0.0554], ["Ga", 0.8343, 0.5009, 0.0547], ["Ga", 0.9999, 0.8315, 0.0551], ["Ga", 0.9993, 0.3338, 0.0544], ["N", 0.0, 0.5, 0.0691], ["N", 0.1667, 0.8333, 0.0691], ["N", 0.0, 0.0, 0.0691], ["N", 0.1667, 0.3333, 0.0691], ["N", 0.3333, 0.6667, 0.0691], ["N", 0.3333, 0.1667, 0.0691], ["N", 0.5, 0.5, 0.0691], ["N", 0.6667, 0.8333, 0.0691], ["N", 0.5, 0.0, 0.0691], ["N", 0.6667, 0.3333, 0.0691], ["N", 0.8333, 0.6667, 0.0691], ["N", 0.8333, 0.1667, 0.0691], ["Ga", 0.0, 0.5, 0.1109], ["Ga", 0.1667, 0.8333, 0.1109], ["Ga", 0.0, 0.0, 0.1109], ["Ga", 0.1667, 0.3333, 0.1109], ["Ga", 0.3333, 0.6667, 0.1109], ["Ga", 0.3333, 0.1667, 0.1109], ["Ga", 0.5, 0.5, 0.1109], ["Ga", 0.6667, 0.8333, 0.1109], ["Ga", 0.5, 0.0, 0.1109], ["Ga", 0.6667, 0.3333, 0.1109], ["Ga", 0.8333, 0.6667, 0.1109], ["Ga", 0.8333, 0.1667, 0.1109], ["N", 0.1667, 0.6667, 0.1246], ["N", 0.3333, 1.0, 0.1246], ["N", 0.1667, 0.1667, 0.1246], ["N", 0.3333, 0.5, 0.1246], ["N", 0.5, 0.8333, 0.1246], ["N", 0.5, 0.3333, 0.1246], ["N", 0.6667, 0.6667, 0.1246], ["N", 0.8333, 1.0, 0.1246], ["N", 0.6667, 0.1667, 0.1246], ["N", 0.8333, 0.5, 0.1246], ["N", 0.0, 0.8333, 0.1246], ["N", 1.0, 0.3333, 0.1246], ["Ga", 0.1667, 0.6667, 0.1664], ["Ga", 0.3333, 1.0, 0.1664], ["Ga", 0.1667, 0.1667, 0.1664], ["Ga", 0.3333, 0.5, 0.1664], ["Ga", 0.5, 0.8333, 0.1664], ["Ga", 0.5, 0.3333, 0.1664], ["Ga", 0.6667, 0.6667, 0.1664], ["Ga", 0.8333, 1.0, 0.1664], ["Ga", 0.6667, 0.1667, 0.1664], ["Ga", 0.8333, 0.5, 0.1664], ["Ga", 0.0, 0.8333, 0.1664], ["Ga", 1.0, 0.3333, 0.1664], ["N", 0.0, 0.5, 0.1801], ["N", 0.1667, 0.8333, 0.1801], ["N", 0.0, 0.0, 0.1801], ["N", 0.1667, 0.3333, 0.1801], ["N", 0.3333, 0.6667, 0.1801], ["N", 0.3333, 0.1667, 0.1801], ["N", 0.5, 0.5, 0.1801], ["N", 0.6667, 0.8333, 0.1801], ["N", 0.5, 0.0, 0.1801], ["N", 0.6667, 0.3333, 0.1801], ["N", 0.8333, 0.6667, 0.1801], ["N", 0.8333, 0.1667, 0.1801], ["Ga", 0.0, 0.5, 0.2218], ["Ga", 0.1667, 0.8333, 0.2218], ["Ga", 0.0, 0.0, 0.2218], ["Ga", 0.1667, 0.3333, 0.2218], ["Ga", 0.3333, 0.6667, 0.2218], ["Ga", 0.3333, 0.1667, 0.2218], ["Ga", 0.5, 0.5, 0.2218], ["Ga", 0.6667, 0.8333, 0.2218], ["Ga", 0.5, 0.0, 0.2218], ["Ga", 0.6667, 0.3333, 0.2218], ["Ga", 0.8333, 0.6667, 0.2218], ["Ga", 0.8333, 0.1667, 0.2218], ["N", 0.1667, 0.6667, 0.2355], ["N", 0.3333, 1.0, 0.2355], ["N", 0.1667, 0.1667, 0.2355], ["N", 0.3333, 0.5, 0.2355], ["N", 0.5, 0.8333, 0.2355], ["N", 0.5, 0.3333, 0.2355], ["N", 0.6667, 0.6667, 0.2355], ["N", 0.8333, 1.0, 0.2355], ["N", 0.6667, 0.1667, 0.2355], ["N", 0.8333, 0.5, 0.2355], ["N", 0.0, 0.8333, 0.2355], ["N", 1.0, 0.3333, 0.2355], ["H", 0.3333, 1.0, 0.2573], ["H", 0.1667, 0.1667, 0.2573], ["H", 0.3333, 0.5, 0.2573], ["H", 0.5, 0.8333, 0.2573], ["H", 0.6667, 0.6667, 0.2573], ["H", 0.6667, 0.1667, 0.2573], ["H", 0.8333, 0.5, 0.2573], ["H", 0.0, 0.8333, 0.2573], ["H", 1.0, 0.3333, 0.2573], ["Ta", 0.2624, 0.4464, 0.8111], ["La", 0.2686, 0.9029, 0.793], ["O", 0.4775, 0.4005, 0.6797], ["O", 0.9611, 0.6864, 0.8583], ["O", 0.2098, 0.5077, 0.9087], ["O", 0.8506, 0.7267, 0.738], ["O", 0.8835, 0.9787, 0.6881], ["O", 0.3324, 0.6806, 0.6377], ["O", 0.659, 0.3157, 0.9623], ["O", 0.743, 0.6061, 0.8176], ["O", 0.9493, 0.9868, 0.846], ["La", 0.9313, 0.2886, 0.9335], ["O", 0.4564, 0.534, 0.8197], ["Ta", 0.6276, 0.1178, 0.8125], ["O", 0.3062, 0.3187, 0.9136], ["O", 0.0462, 0.1222, 0.7507], ["La", 0.3845, 0.1095, 0.864], ["O", 0.2734, 0.088, 0.7067], ["O", 0.2209, 0.2709, 0.8341], ["O", 0.6964, 0.6958, 0.6862], ["O", 0.4679, 0.4629, 0.9614], ["O", 0.7153, 0.206, 0.6801], ["La", 0.6648, 0.6094, 0.8661], ["O", 0.247, 0.5775, 0.7867], ["O", 0.9777, 0.9738, 0.6382], ["O", 0.1679, 0.9529, 0.8356], ["O", 0.9224, 0.4775, 0.6923], ["La", 0.1055, 0.3664, 0.7469], ["O", 0.4936, 0.9991, 0.6394], ["O", 0.7678, 0.3258, 0.818], ["La", 0.2667, 0.8171, 0.6612], ["O", 0.4881, 0.9797, 0.9596], ["O", 0.742, 0.4734, 0.7675], ["O", 0.8197, 0.6873, 0.9585], ["O", 0.5511, 0.3536, 0.8649], ["O", 0.6604, 0.806, 0.6385], ["O", 0.2809, 0.8024, 0.7484], ["O", 0.1548, 0.8612, 0.9581], ["Ta", 0.3358, 0.4914, 0.9357], ["Ta", 0.8537, 0.3701, 0.6597], ["La", 0.9933, 0.5005, 0.806], ["O", 0.8386, 0.6808, 0.6361], ["O", 0.491, 0.5988, 0.9079], ["Ta", 0.7652, 0.3159, 0.7455], ["O", 0.0181, 0.8053, 0.6822], ["La", 0.5277, 0.3768, 0.7968], ["O", 0.3102, 0.1251, 0.6412], ["O", 0.2252, 0.6873, 0.6987], ["O", 0.6252, 0.9309, 0.9098], ["O", 0.2147, 0.0486, 0.7703], ["La", 0.607, 0.5268, 0.7241], ["La", 0.0562, 0.0977, 0.8023], ["O", 0.9894, 0.5042, 0.9579], ["Ta", 0.8643, 0.8071, 0.6655], ["La", 0.1484, 0.1599, 0.6695], ["O", 0.8463, 0.8166, 0.8909], ["La", 0.8271, 0.9586, 0.737], ["O", 0.6138, 0.6165, 0.7701], ["O", 0.6386, 0.184, 0.7715], ["O", 0.8463, 0.206, 0.7347], ["O", 0.2107, 0.5164, 0.8449], ["La", 0.9858, 0.6787, 0.9303], ["O", 0.1439, 0.9523, 0.8942], ["O", 0.0042, 0.5078, 0.6362], ["La", 0.7757, 0.0203, 0.8673], ["O", 0.8675, 0.2125, 0.6384], ["Ta", 0.2597, 0.1807, 0.7394], ["O", 0.0077, 0.7109, 0.7838], ["Ta", 0.8177, 0.6817, 0.7802], ["O", 0.6906, 0.2076, 0.9114], ["O", 0.8401, 0.8664, 0.7851], ["O", 0.5732, 0.8543, 0.7481], ["O", 0.2731, 0.3347, 0.778], ["O", 0.7517, 0.0448, 0.8136], ["La", 0.6911, 0.0021, 0.665], ["O", 0.0441, 0.3215, 0.7987], ["O", 0.698, 0.3636, 0.6395], ["O", 0.8036, 0.1073, 0.9619], ["O", 0.6623, 0.3391, 0.7172], ["O", 0.4464, 0.3025, 0.7475], ["La", 0.772, 0.3603, 0.8687], ["O", 0.9905, 0.9959, 0.9632], ["La", 0.5841, 0.7812, 0.8003], ["Ta", 0.4085, 0.7782, 0.7252], ["O", 0.4788, 0.9194, 0.8064], ["O", 0.6139, 0.1138, 0.8539], ["O", 0.4143, 0.6134, 0.7151], ["O", 0.3564, 0.6394, 0.9601], ["O", 0.4775, 0.9037, 0.6942], ["La", 0.7949, 0.897, 0.9359], ["O", 0.2134, 0.2929, 0.7135], ["O", 0.7832, 0.5221, 0.9027], ["O", 0.961, 0.4653, 0.7544], ["O", 0.3961, 0.9182, 0.8924], ["O", 0.1681, 0.3374, 0.959], ["La", 0.144, 0.3098, 0.8769], ["O", 0.9235, 0.2778, 0.8761], ["O", 0.9765, 0.1075, 0.9111], ["O", 0.4533, 0.143, 0.8144], ["La", 0.3959, 0.7145, 0.8805], ["Ta", 0.0155, 0.8726, 0.8643], ["La", 0.5771, 0.383, 0.9276], ["O", 0.2259, 0.3568, 0.64], ["La", 0.0365, 0.6815, 0.7251], ["O", 0.5955, 0.7814, 0.8531], ["Ta", 0.5289, 0.0359, 0.9217], ["La", 0.5032, 0.2111, 0.6768], ["O", 0.4229, 0.1366, 0.918], ["La", 0.4328, 0.5683, 0.6659], ["La", 0.183, 0.0944, 0.9351]]}, "structure_after_r2scan": {"lattice_angstrom": [[9.567, 5.524, 0.0], [-9.567, 5.524, 0.0], [0.0, 0.0, 46.828]], "sites_fractional": [["Ga", 0.002, 0.5031, 0.5987], ["Ga", 0.1666, 0.8358, 0.5894], ["Ga", 0.9999, 0.0008, 0.5986], ["Ga", 0.1707, 0.3369, 0.6017], ["Ga", 0.34, 0.6751, 0.6006], ["Ga", 0.3299, 0.1625, 0.6036], ["Ga", 0.5023, 0.5012, 0.5929], ["Ga", 0.6731, 0.8384, 0.5997], ["Ga", 0.5051, 0.0031, 0.6005], ["Ga", 0.6745, 0.3394, 0.6017], ["Ga", 0.833, 0.6652, 0.6001], ["Ga", 0.8419, 0.1745, 0.6001], ["N", 0.1708, 0.6693, 0.5848], ["N", 0.3367, 0.0033, 0.5854], ["N", 0.17, 0.1689, 0.5866], ["N", 0.3362, 0.5051, 0.586], ["N", 0.5059, 0.8374, 0.5855], ["N", 0.5005, 0.3309, 0.5877], ["N", 0.6686, 0.6687, 0.5849], ["N", 0.8375, 0.0069, 0.5851], ["N", 0.6716, 0.1719, 0.5866], ["N", 0.8346, 0.503, 0.5849], ["N", 0.9975, 0.8323, 0.5843], ["N", 0.0078, 0.3388, 0.5855], ["Ga", 0.167, 0.6644, 0.5429], ["Ga", 0.3369, 0.0034, 0.5433], ["Ga", 0.1675, 0.1675, 0.5449], ["Ga", 0.3317, 0.5002, 0.5438], ["Ga", 0.5011, 0.8341, 0.5444], ["Ga", 0.5003, 0.3309, 0.5444], ["Ga", 0.6681, 0.6686, 0.5432], ["Ga", 0.8337, 0.0018, 0.544], ["Ga", 0.6681, 0.1676, 0.5448], ["Ga", 0.8329, 0.5001, 0.544], ["Ga", 0.997, 0.8331, 0.5426], ["Ga", 0.0009, 0.3331, 0.5442], ["N", 0.0, 0.5, 0.53], ["N", 0.1667, 0.8333, 0.53], ["N", 0.0, 0.0, 0.53], ["N", 0.1667, 0.3333, 0.53], ["N", 0.3333, 0.6667, 0.53], ["N", 0.3333, 0.1667, 0.53], ["N", 0.5, 0.5, 0.53], ["N", 0.6667, 0.8333, 0.53], ["N", 0.5, 0.0, 0.53], ["N", 0.6667, 0.3333, 0.53], ["N", 0.8333, 0.6667, 0.53], ["N", 0.8333, 0.1667, 0.53], ["Ga", 0.0, 0.5, 0.4882], ["Ga", 0.1667, 0.8333, 0.4882], ["Ga", 0.0, 0.0, 0.4882], ["Ga", 0.1667, 0.3333, 0.4882], ["Ga", 0.3333, 0.6667, 0.4882], ["Ga", 0.3333, 0.1667, 0.4882], ["Ga", 0.5, 0.5, 0.4882], ["Ga", 0.6667, 0.8333, 0.4882], ["Ga", 0.5, 0.0, 0.4882], ["Ga", 0.6667, 0.3333, 0.4882], ["Ga", 0.8333, 0.6667, 0.4882], ["Ga", 0.8333, 0.1667, 0.4882], ["N", 0.1667, 0.6667, 0.4746], ["N", 0.3333, 1.0, 0.4746], ["N", 0.1667, 0.1667, 0.4746], ["N", 0.3333, 0.5, 0.4746], ["N", 0.5, 0.8333, 0.4746], ["N", 0.5, 0.3333, 0.4746], ["N", 0.6667, 0.6667, 0.4746], ["N", 0.8333, 1.0, 0.4746], ["N", 0.6667, 0.1667, 0.4746], ["N", 0.8333, 0.5, 0.4746], ["N", 0.0, 0.8333, 0.4746], ["N", 1.0, 0.3333, 0.4746], ["Ga", 0.1667, 0.6667, 0.4328], ["Ga", 0.3333, 1.0, 0.4328], ["Ga", 0.1667, 0.1667, 0.4328], ["Ga", 0.3333, 0.5, 0.4328], ["Ga", 0.5, 0.8333, 0.4328], ["Ga", 0.5, 0.3333, 0.4328], ["Ga", 0.6667, 0.6667, 0.4328], ["Ga", 0.8333, 1.0, 0.4328], ["Ga", 0.6667, 0.1667, 0.4328], ["Ga", 0.8333, 0.5, 0.4328], ["Ga", 0.0, 0.8333, 0.4328], ["Ga", 1.0, 0.3333, 0.4328], ["N", 0.0, 0.5, 0.4191], ["N", 0.1667, 0.8333, 0.4191], ["N", 0.0, 0.0, 0.4191], ["N", 0.1667, 0.3333, 0.4191], ["N", 0.3333, 0.6667, 0.4191], ["N", 0.3333, 0.1667, 0.4191], ["N", 0.5, 0.5, 0.4191], ["N", 0.6667, 0.8333, 0.4191], ["N", 0.5, 0.0, 0.4191], ["N", 0.6667, 0.3333, 0.4191], ["N", 0.8333, 0.6667, 0.4191], ["N", 0.8333, 0.1667, 0.4191], ["Ga", 0.0, 0.5, 0.3773], ["Ga", 0.1667, 0.8333, 0.3773], ["Ga", 0.0, 0.0, 0.3773], ["Ga", 0.1667, 0.3333, 0.3773], ["Ga", 0.3333, 0.6667, 0.3773], ["Ga", 0.3333, 0.1667, 0.3773], ["Ga", 0.5, 0.5, 0.3773], ["Ga", 0.6667, 0.8333, 0.3773], ["Ga", 0.5, 0.0, 0.3773], ["Ga", 0.6667, 0.3333, 0.3773], ["Ga", 0.8333, 0.6667, 0.3773], ["Ga", 0.8333, 0.1667, 0.3773], ["N", 0.1667, 0.6667, 0.3636], ["N", 0.3333, 1.0, 0.3636], ["N", 0.1667, 0.1667, 0.3636], ["N", 0.3333, 0.5, 0.3636], ["N", 0.5, 0.8333, 0.3636], ["N", 0.5, 0.3333, 0.3636], ["N", 0.6667, 0.6667, 0.3636], ["N", 0.8333, 1.0, 0.3636], ["N", 0.6667, 0.1667, 0.3636], ["N", 0.8333, 0.5, 0.3636], ["N", 0.0, 0.8333, 0.3636], ["N", 1.0, 0.3333, 0.3636], ["H", 0.3333, 1.0, 0.3419], ["H", 0.1667, 0.1667, 0.3419], ["H", 0.3333, 0.5, 0.3419], ["H", 0.5, 0.8333, 0.3419], ["H", 0.6667, 0.6667, 0.3419], ["H", 0.6667, 0.1667, 0.3419], ["H", 0.8333, 0.5, 0.3419], ["H", 0.0, 0.8333, 0.3419], ["H", 1.0, 0.3333, 0.3419], ["Ga", 0.0001, 0.5063, 0.998], ["Ga", 0.1657, 0.8381, 0.9973], ["Ga", 0.9946, 0.992, 0.0006], ["Ga", 0.1636, 0.3361, 0.9979], ["Ga", 0.3314, 0.6636, 0.9978], ["Ga", 0.3354, 0.1671, 0.008], ["Ga", 0.4906, 0.4952, 0.9982], ["Ga", 0.6633, 0.8313, 0.0082], ["Ga", 0.501, 0.0027, 0.9987], ["Ga", 0.6727, 0.333, 0.9994], ["Ga", 0.8297, 0.6663, 0.9966], ["Ga", 0.8264, 0.1601, 0.9992], ["N", 0.1701, 0.672, 0.0122], ["N", 0.3341, 0.9993, 0.0142], ["N", 0.165, 0.1664, 0.0127], ["N", 0.3291, 0.4977, 0.0139], ["N", 0.4962, 0.8329, 0.0132], ["N", 0.5031, 0.3356, 0.0136], ["N", 0.66, 0.661, 0.0129], ["N", 0.8318, 0.9978, 0.0152], ["N", 0.664, 0.1636, 0.0144], ["N", 0.8334, 0.504, 0.0134], ["N", 0.9958, 0.8284, 0.0139], ["N", 0.9955, 0.3325, 0.0121], ["Ga", 0.1668, 0.6672, 0.054], ["Ga", 0.3329, 0.9973, 0.0559], ["Ga", 0.1647, 0.1674, 0.0556], ["Ga", 0.3326, 0.4998, 0.0548], ["Ga", 0.4968, 0.833, 0.0556], ["Ga", 0.5032, 0.3359, 0.0557], ["Ga", 0.6667, 0.6636, 0.0554], ["Ga", 0.8347, 0.0019, 0.0565], ["Ga", 0.6664, 0.1664, 0.0552], ["Ga", 0.8344, 0.5013, 0.0545], ["Ga", 0.9993, 0.8315, 0.0548], ["Ga", 0.9993, 0.3341, 0.0541], ["N", 0.0, 0.5, 0.0691], ["N", 0.1667, 0.8333, 0.0691], ["N", 0.0, 0.0, 0.0691], ["N", 0.1667, 0.3333, 0.0691], ["N", 0.3333, 0.6667, 0.0691], ["N", 0.3333, 0.1667, 0.0691], ["N", 0.5, 0.5, 0.0691], ["N", 0.6667, 0.8333, 0.0691], ["N", 0.5, 0.0, 0.0691], ["N", 0.6667, 0.3333, 0.0691], ["N", 0.8333, 0.6667, 0.0691], ["N", 0.8333, 0.1667, 0.0691], ["Ga", 0.0, 0.5, 0.1109], ["Ga", 0.1667, 0.8333, 0.1109], ["Ga", 0.0, 0.0, 0.1109], ["Ga", 0.1667, 0.3333, 0.1109], ["Ga", 0.3333, 0.6667, 0.1109], ["Ga", 0.3333, 0.1667, 0.1109], ["Ga", 0.5, 0.5, 0.1109], ["Ga", 0.6667, 0.8333, 0.1109], ["Ga", 0.5, 0.0, 0.1109], ["Ga", 0.6667, 0.3333, 0.1109], ["Ga", 0.8333, 0.6667, 0.1109], ["Ga", 0.8333, 0.1667, 0.1109], ["N", 0.1667, 0.6667, 0.1246], ["N", 0.3333, 1.0, 0.1246], ["N", 0.1667, 0.1667, 0.1246], ["N", 0.3333, 0.5, 0.1246], ["N", 0.5, 0.8333, 0.1246], ["N", 0.5, 0.3333, 0.1246], ["N", 0.6667, 0.6667, 0.1246], ["N", 0.8333, 1.0, 0.1246], ["N", 0.6667, 0.1667, 0.1246], ["N", 0.8333, 0.5, 0.1246], ["N", 0.0, 0.8333, 0.1246], ["N", 1.0, 0.3333, 0.1246], ["Ga", 0.1667, 0.6667, 0.1664], ["Ga", 0.3333, 1.0, 0.1664], ["Ga", 0.1667, 0.1667, 0.1664], ["Ga", 0.3333, 0.5, 0.1664], ["Ga", 0.5, 0.8333, 0.1664], ["Ga", 0.5, 0.3333, 0.1664], ["Ga", 0.6667, 0.6667, 0.1664], ["Ga", 0.8333, 1.0, 0.1664], ["Ga", 0.6667, 0.1667, 0.1664], ["Ga", 0.8333, 0.5, 0.1664], ["Ga", 0.0, 0.8333, 0.1664], ["Ga", 1.0, 0.3333, 0.1664], ["N", 0.0, 0.5, 0.1801], ["N", 0.1667, 0.8333, 0.1801], ["N", 0.0, 0.0, 0.1801], ["N", 0.1667, 0.3333, 0.1801], ["N", 0.3333, 0.6667, 0.1801], ["N", 0.3333, 0.1667, 0.1801], ["N", 0.5, 0.5, 0.1801], ["N", 0.6667, 0.8333, 0.1801], ["N", 0.5, 0.0, 0.1801], ["N", 0.6667, 0.3333, 0.1801], ["N", 0.8333, 0.6667, 0.1801], ["N", 0.8333, 0.1667, 0.1801], ["Ga", 0.0, 0.5, 0.2218], ["Ga", 0.1667, 0.8333, 0.2218], ["Ga", 0.0, 0.0, 0.2218], ["Ga", 0.1667, 0.3333, 0.2218], ["Ga", 0.3333, 0.6667, 0.2218], ["Ga", 0.3333, 0.1667, 0.2218], ["Ga", 0.5, 0.5, 0.2218], ["Ga", 0.6667, 0.8333, 0.2218], ["Ga", 0.5, 0.0, 0.2218], ["Ga", 0.6667, 0.3333, 0.2218], ["Ga", 0.8333, 0.6667, 0.2218], ["Ga", 0.8333, 0.1667, 0.2218], ["N", 0.1667, 0.6667, 0.2355], ["N", 0.3333, 1.0, 0.2355], ["N", 0.1667, 0.1667, 0.2355], ["N", 0.3333, 0.5, 0.2355], ["N", 0.5, 0.8333, 0.2355], ["N", 0.5, 0.3333, 0.2355], ["N", 0.6667, 0.6667, 0.2355], ["N", 0.8333, 1.0, 0.2355], ["N", 0.6667, 0.1667, 0.2355], ["N", 0.8333, 0.5, 0.2355], ["N", 0.0, 0.8333, 0.2355], ["N", 1.0, 0.3333, 0.2355], ["H", 0.3333, 1.0, 0.2573], ["H", 0.1667, 0.1667, 0.2573], ["H", 0.3333, 0.5, 0.2573], ["H", 0.5, 0.8333, 0.2573], ["H", 0.6667, 0.6667, 0.2573], ["H", 0.6667, 0.1667, 0.2573], ["H", 0.8333, 0.5, 0.2573], ["H", 0.0, 0.8333, 0.2573], ["H", 1.0, 0.3333, 0.2573], ["Ta", 0.2626, 0.4701, 0.8091], ["La", 0.2564, 0.9371, 0.7941], ["O", 0.4882, 0.4374, 0.6783], ["O", 0.9387, 0.7047, 0.8621], ["O", 0.1976, 0.5208, 0.9091], ["O", 0.8579, 0.7585, 0.739], ["O", 0.8979, 0.0124, 0.6855], ["O", 0.333, 0.6879, 0.6391], ["O", 0.6866, 0.3238, 0.9616], ["O", 0.7363, 0.6214, 0.8178], ["O", 0.9571, 0.041, 0.8486], ["La", 0.8895, 0.3151, 0.9322], ["O", 0.4553, 0.5498, 0.8198], ["Ta", 0.6203, 0.1491, 0.8109], ["O", 0.2834, 0.3254, 0.9094], ["O", 0.0424, 0.1462, 0.7471], ["La", 0.3809, 0.1476, 0.8649], ["O", 0.2657, 0.111, 0.7071], ["O", 0.2202, 0.295, 0.8326], ["O", 0.7022, 0.7573, 0.6902], ["O", 0.4593, 0.4577, 0.9598], ["O", 0.7027, 0.2043, 0.6815], ["La", 0.626, 0.6306, 0.8618], ["O", 0.2832, 0.6309, 0.7895], ["O", 0.9948, 0.9732, 0.6366], ["O", 0.1532, 0.9709, 0.8384], ["O", 0.9615, 0.436, 0.6931], ["La", 0.0739, 0.375, 0.7405], ["O", 0.4929, 0.996, 0.6388], ["O", 0.7755, 0.3512, 0.8139], ["La", 0.267, 0.8395, 0.661], ["O", 0.4792, 0.9849, 0.9603], ["O", 0.7337, 0.5053, 0.7663], ["O", 0.8121, 0.6779, 0.958], ["O", 0.5567, 0.3861, 0.8736], ["O", 0.703, 0.8509, 0.6376], ["O", 0.2654, 0.8233, 0.7492], ["O", 0.1628, 0.8789, 0.9602], ["Ta", 0.3237, 0.4945, 0.9334], ["Ta", 0.8585, 0.3552, 0.6608], ["La", 0.0049, 0.5314, 0.806], ["O", 0.8191, 0.6783, 0.638], ["O", 0.4762, 0.6074, 0.9064], ["Ta", 0.7572, 0.3484, 0.7472], ["O", 0.0048, 0.8158, 0.6826], ["La", 0.5142, 0.3923, 0.7919], ["O", 0.3186, 0.132, 0.642], ["O", 0.2165, 0.7043, 0.6987], ["O", 0.5879, 0.9274, 0.9088], ["O", 0.2213, 0.0928, 0.7703], ["La", 0.6128, 0.5666, 0.723], ["La", 0.046, 0.1256, 0.8019], ["O", 0.0041, 0.5269, 0.9596], ["Ta", 0.8559, 0.8247, 0.6641], ["La", 0.1351, 0.1509, 0.6699], ["O", 0.806, 0.8357, 0.8848], ["La", 0.8229, 0.9596, 0.7355], ["O", 0.6174, 0.658, 0.7691], ["O", 0.6073, 0.2196, 0.7707], ["O", 0.8279, 0.2263, 0.7399], ["O", 0.1922, 0.5296, 0.8427], ["La", 0.9994, 0.7029, 0.9309], ["O", 0.0997, 0.9549, 0.8987], ["O", 0.9936, 0.5074, 0.6368], ["La", 0.7508, 0.04, 0.8662], ["O", 0.8645, 0.2038, 0.6396], ["Ta", 0.2569, 0.2158, 0.7382], ["O", 0.0037, 0.7362, 0.7855], ["Ta", 0.8133, 0.7084, 0.7821], ["O", 0.6611, 0.2026, 0.909], ["O", 0.8445, 0.8953, 0.7865], ["O", 0.5701, 0.8868, 0.7453], ["O", 0.2773, 0.3663, 0.7748], ["O", 0.7348, 0.0666, 0.8126], ["La", 0.668, 0.9928, 0.6692], ["O", 0.0532, 0.3558, 0.7956], ["O", 0.6986, 0.3606, 0.6407], ["O", 0.7962, 0.1177, 0.9616], ["O", 0.6974, 0.3967, 0.714], ["O", 0.4494, 0.3352, 0.7416], ["La", 0.7757, 0.402, 0.865], ["O", 0.9768, 0.9923, 0.9625], ["La", 0.5531, 0.8014, 0.7975], ["Ta", 0.3947, 0.8021, 0.726], ["O", 0.4667, 0.9563, 0.803], ["O", 0.6059, 0.149, 0.8518], ["O", 0.4013, 0.6357, 0.7185], ["O", 0.3527, 0.6399, 0.96], ["O", 0.4545, 0.9311, 0.6952], ["La", 0.7884, 0.9272, 0.933], ["O", 0.2134, 0.326, 0.7088], ["O", 0.8257, 0.4966, 0.9103], ["O", 0.9555, 0.4941, 0.755], ["O", 0.3666, 0.936, 0.8921], ["O", 0.1697, 0.3368, 0.9588], ["La", 0.1167, 0.316, 0.8746], ["O", 0.9031, 0.299, 0.8746], ["O", 0.9447, 0.1224, 0.9103], ["O", 0.4447, 0.1805, 0.8165], ["La", 0.3739, 0.7319, 0.8816], ["Ta", 0.9941, 0.8939, 0.8655], ["La", 0.5952, 0.4014, 0.9282], ["O", 0.2023, 0.3478, 0.6399], ["La", 0.0339, 0.7059, 0.7264], ["O", 0.5591, 0.8, 0.8505], ["Ta", 0.5021, 0.0406, 0.922], ["La", 0.5099, 0.2422, 0.6789], ["O", 0.4085, 0.1552, 0.9227], ["La", 0.3519, 0.5318, 0.6726], ["La", 0.1771, 0.1208, 0.9368]]}, "definitions": "The barrier for holes is the channel's valence edge less the insulator's, and that for electrons is the insulator's conduction edge less the channel's. By our own rule, the glass's valence edge passes over one filled level for every 20 anions, which in oxides usually puts it 0.2 to 0.7 eV under the highest, and with nitrogen can put it further. Its conduction edge passes over up to as many empty levels that are spread over fewer than ten atoms.", "run_times": ["r²SCAN and HSE06 on the channel's crystal (4 atoms): 11 s on 16 vCPUs (Intel Xeon).", "melt, quench and vibrations of the glass with PET-MAD, 6 runs (95 atoms): 2,157 to 3,503 s each on 4 vCPUs (AMD EPYC).", "r²SCAN relaxation of the glass in the DFT code, 6 runs (95 atoms): 153 to 1,189 s each on 16 vCPUs (AMD EPYC, Intel Xeon).", "levels of the glass in the DFT code, once with HSE06 and twice with dielectric-dependent PBE0, 6 runs (95 atoms): 379 to 467 s each on 16 vCPUs (AMD EPYC, Intel Xeon).", "melt and quench of the insulator on the channel with PET-MAD, 10 runs (278 atoms): 1,157 to 1,548 s each on 16 vCPUs (AMD EPYC).", "r²SCAN relaxation of the stack in the DFT code, 10 runs (368 atoms): 582 to 1,525 s each on 16 vCPUs (Intel Xeon)."]}